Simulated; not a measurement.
{"formula": "ZrV6Ge6", "space_group": "P6/mmm", "property": "electric field gradients and quadrupole couplings", "method": {"name": "r²SCAN", "program": "dft", "known_error": "In our tests on 74 crystals, 83 quadrupole couplings of various elements lay typically 10% from the measured ones, and within 25% four times in five, though small ones can be far off."}, "notes": ["The gradients are for atoms at rest. Vzz is the tensor's principal value of largest size. A coupling is the size of eQVzz/h, for the isotope's tabulated quadrupole moment Q (Stone, IAEA, INDC(NDS)-0833, 2021). A site's number counts its element's sites in the structure's order."], "caution": "Some of these results are doubtful; see the notes after them.", "values": {"sites": {"Zr": {"Vzz_1e21_V_per_m2": -2.51, "asymmetry": 0.0, "isotope": "91Zr", "quadrupole_coupling_size_MHz": 10.7, "highest_NQR_line_MHz": 3.2}, "V": {"Vzz_1e21_V_per_m2": -6.16, "asymmetry": 0.69, "Vzz_axis": "at right angles to c", "isotope": "51V", "quadrupole_coupling_size_MHz": 7.75, "highest_NQR_line_MHz": 1.58}, "Ge1": {"Vzz_1e21_V_per_m2": -14.1, "asymmetry": 0.0, "isotope": "73Ge", "quadrupole_coupling_size_MHz": 66.6, "highest_NQR_line_MHz": 11.1}, "Ge2": {"Vzz_1e21_V_per_m2": -18.3, "asymmetry": 0.0, "isotope": "73Ge", "quadrupole_coupling_size_MHz": 86.6, "highest_NQR_line_MHz": 14.4}, "Ge3": {"Vzz_1e21_V_per_m2": 3.99, "asymmetry": 0.0, "isotope": "73Ge", "quadrupole_coupling_size_MHz": 18.9, "highest_NQR_line_MHz": 3.15}}}, "structure": {"cell": {"a": 5.16, "c": 8.406}, "sites": [["Zr", "1a", 0, 0, 0], ["V", "6i", 0.5, 0, 0.2494], ["Ge", "2c", "1/3", "2/3", 0], ["Ge", "2d", "1/3", "2/3", 0.5], ["Ge", "2e", 0, 0, 0.3382]], "relaxed_in": "r²SCAN", "starting_structure": "a calculated one from the Open Quantum Materials Database"}, "ground_state": {"method": "r²SCAN", "program": "dft", "energy_above_hull_meV_per_atom": 0, "magnetic_order": "none"}, "notes_on_the_results": {"notes": ["By Löwdin's projections, V's d orbitals hold 4.03 electrons, and dxy + dx²−y² − (dxz + dyz)/2 − dz² is −0.20, with z along the axis of Vzz. These counts move charge from anions to cations, so they compare only between sites with like neighbours, and to about 0.03 electron. A positive imbalance makes Vzz more positive, but uneven p orbitals, which aren't counted, often outweigh it.", "At Zr, Ge1, Ge2 and Ge3, a coarser mesh of k-points may change the gradient by up to a quarter, or by 0.04 × 10²¹ V/m² where it is small."]}, "run_times": {"this_property": ["r²SCAN single point with electric field gradients (13 atoms, 1,176 k-points): 11 s on 16 vCPUs (AMD EPYC).", "r²SCAN single point with electric field gradients (13 atoms, 600 k-points): 26 s on 4 vCPUs (AMD EPYC).", "r²SCAN single point (13 atoms, 600 k-points): 29 s on 4 vCPUs (AMD EPYC).", "Together these used 6.6 vCPU-minutes."]}}